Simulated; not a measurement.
{"step": "Al(N(CH3)2)(EtCp)* → Al(N(CH3)2)* + (EtCp)*", "abbreviations": {"EtCp": "ethylcyclopentadienyl, C7H9"}, "face": "IrAl(110)", "about": "Part of a network of reactions for the thermal atomic layer deposition of IrAl on itself. The slab was cut from the crystal at rev-vdW-DF2's lattice (a = 3.006 Å), and is 6.5 Å thick, with its lowest 50% of atoms held and Al and Ir outermost. In rev-vdW-DF2 it had the lowest surface energy, by only 1 to 3%, of 8 endings of 5 low-index faces that aren't polar, each in its smallest cell, at chemical potentials midway between those of the film's equilibria with its two neighbouring solids. In rev-vdW-DF2's tests of this slab with Cl, CO and an adatom, a finer k-mesh than the energies' moved an energy of adsorption by up to 0.04 eV (2.2%), a wider cell (where the site was the same) by 0.02 eV (1.0%), and more held layers by 0.08 eV (4.1%), where the percentages are of those energies' mean size.", "method": "Plane-wave PAW DFT in our DFT code. rev-vdW-DF2 made the structures and vibrations, from starts that learned potentials proposed, and r²SCAN+rVV10, optB88-vdW and RPBE are single points on those structures. optB88-vdW is close kin to rev-vdW-DF2, so their agreement shows little, and RPBE has no dispersion, so it binds large fragments too weakly. A star marks what is adsorbed. Each fragment is alone in its cell on a clean face, where a film that grows is crowded and rough. Energies are electronic, with no zero-point energy unless they say so. The slab is Al56Ir56, with its lowest 56 atoms held, in a cell of 1.79 nm² by 25 Å, with a dipole correction. Its k-mesh is 2×2 shifted for structures and 2×2 shifted for energies, which are extrapolated from a Gaussian smearing of 0.2 eV. Each energy had a search for lower electronic states. rev-vdW-DF2's also tested for a magnet, and the other methods have spin only where it found one. Wavenumbers are with the slab held still, so by the reduced mass the stretch of a bond to one of its atoms is too low, by up to about half where that atom is much the lighter. Reactants and products are each at their lowest found, and apart, from runs that aren't among those timed here. Atoms count as bonded within 1.22 times the sum of their covalent radii plus 0.1 Å, and hollows of different stacking aren't told apart.", "search": "The learned potential PET-MAD began 32 scans, and refined the lowest, which it also tried at 24 other places. Another learned potential climbed from 32 copies of the lowest tops. DFT tried 3 of the lowest paths, and a lower one may exist. Moves between sites and conformers are taken to be faster than the step. One calculator jumped between all these structures, which is the likely cause of any warning on its trajectory's energy.", "known_errors": ["Against 15 barriers of small molecules on Ru, Rh, Ir and NiAl, derived from measurements (three are those of functionals that match molecular beams, one of them RPBE), the mean absolute error was 0.41 eV (46% of the mean size) in rev-vdW-DF2, 0.50 (55%) in r²SCAN+rVV10, 0.35 (39%) in optB88-vdW and 0.16 (18%) in RPBE. On average rev-vdW-DF2 put the 7 from the gas 0.56 eV (77%) too low, the 5 splittings on the surface 0.29 eV (31%) too low and the 3 recombinations 0.28 eV (22%) too high. In rev-vdW-DF2, 29 differences between them of over 0.2 eV (0.87 on average) were 58% off, and 86% had the right sign. So rev-vdW-DF2 missed our pass mark (0.2 eV and 25%, with differences under 50% off and 85% right in sign). RPBE met it. Trends between faces are barely tested. No measured case had a halogen, a precursor or a large ligand, or was on Mo or a silicide.", "In all 26 whole reactions that were checked against tabulated enthalpies (of metal halides, carbonyls and RuO₄), all four methods put the way from the gaseous precursor to the film too far uphill, by a mean 1.6 to 1.9 eV a molecule (47% to 57% of the mean size). Their spread doesn't show this error, and how it's shared among the steps is unknown.", "A random 162 steps were searched again on PET-MAD alone, about three times as hard and from another seed. In rev-vdW-DF2 its top was over 0.1 eV lower (about 14% of a typical barrier) in 24, and that much higher in 11. Only 10 of the lower ones were converged saddles that lead to the products, and those were at most 0.5 eV lower.", "As a test of the program alone, VASP made r²SCAN+rVV10 single points on the same structures for 1099 steps of smaller fragments without spin. Its barriers differed from our DFT code's by a mean 0.004 eV (0.6% of their mean size), and by at most 0.03."], "outcome": "The top is a saddle that was converged on DFT's forces, with a negative curvature along its mode. DFT relaxations from its two sides gave the structures before and after it. Those could stop at 0.05 eV/Å, so either may be a shelf and no true minimum.", "top_above_the_reactants_eV": {"rev-vdW-DF2": 0.41, "r²SCAN+rVV10": 0.48, "optB88-vdW": 0.35, "RPBE": 0.39, "range": "0.13 eV, 32% of their mean size (0.13 eV without RPBE)"}, "reaction_energy_eV": {"rev-vdW-DF2": -0.07, "r²SCAN+rVV10": 0.05, "optB88-vdW": -0.14, "RPBE": -0.31, "range": "0.36 eV, 253% of their mean size (0.19 eV without RPBE)", "signs": "differ"}, "rates": {"about": "By transition-state theory, at kT/h over the highest in free energy of the top and the two sides, with no tunnelling, diffusion or count of equivalent paths. Where two fragments meet, a constant is per site, and is to be multiplied by both coverages. The adsorbate's atoms vibrate harmonically on a rigid slab, with imaginary modes and those under 50 cm⁻¹ raised to that, which understates the entropy of what is loosely bound.", "°C": [200, 300, 400], "forward": {"rev-vdW-DF2_zero_point_change_to_the_top_eV": -0.03, "rev-vdW-DF2_prefactor_over_the_top_at_300_°C_per_s": "1.7e+13", "log10_rate_constant_per_s": {"rev-vdW-DF2": [9.1, 9.9, 10.4], "r²SCAN+rVV10": [8.3, 9.2, 9.9], "optB88-vdW": [9.7, 10.4, 10.8], "RPBE": [9.3, 10.0, 10.5], "range": [1.4, 1.2, 0.9], "range_without_RPBE": [1.4, 1.2, 0.9]}}, "backward": {"rev-vdW-DF2_zero_point_change_to_the_top_eV": -0.02, "rev-vdW-DF2_prefactor_over_the_top_at_300_°C_per_s": "1.6e+12", "log10_rate_constant_per_s": {"rev-vdW-DF2": [7.3, 8.2, 8.8], "r²SCAN+rVV10": [7.8, 8.6, 9.2], "optB88-vdW": [7.2, 8.1, 8.7], "RPBE": [4.9, 6.2, 7.1], "range": [2.9, 2.4, 2.1], "range_without_RPBE": [0.6, 0.5, 0.5]}}}, "in_rev-vdW-DF2": {"apart": {"Al(N(CH3)2)(EtCp)*": "Al to 2 Al and 2 Ir; C to 1 Ir (×4); C to 1 Al", "Al(N(CH3)2)*": "Al to 2 Al and 2 Ir", "(EtCp)*": "C to 1 Ir (×3)"}, "along_the_path": {"before": {"eV_against_the_top_on_the_structures_mesh": -0.25, "parting_Al1–C16_Å": 2.2, "bonded": "Al to 1 Al and 2 Ir; C to 1 Ir (×4); C to 1 Al"}, "top": {"eV_against_the_top_on_the_structures_mesh": 0.0, "parting_Al1–C16_Å": 2.74, "bonded": "Al to 2 Al and 2 Ir; C to 1 Ir (×3); C to 1 Al"}, "after": {"eV_against_the_top_on_the_structures_mesh": -0.11, "parting_Al1–C16_Å": 3.16, "bonded": "Al to 2 Al and 2 Ir; C to 1 Ir (×3)"}}, "at_the_top": {"bonds_to_the_slab_Å": {"Al1–Ir(s)": [2.46, 2.46], "Al1–Al(s)": [2.72, 2.85], "C10–Ir(s)": [2.25], "C12–Ir(s)": [2.22], "C14–Ir(s)": [2.3], "C16–Al(s)": [2.44]}, "own_bonds_Å": {"C2–C6": 1.52, "C6–C9": 1.51, "C9–C10": 1.45, "C10–C12": 1.5, "C12–C14": 1.45, "C9–C16": 1.43, "C14–C16": 1.48, "Al1–N22": 1.79, "C18–N22": 1.45, "N22–C23": 1.45}, "bader_charge_e": 0.68, "bader_charges_e": {"Al1": 2.03, "C2": 0.01, "C6": 0.05, "C9": -0.05, "C10": -0.14, "C12": -0.17, "C14": -0.12, "C16": -0.37, "C18": 0.35, "N22": -1.42, "C23": 0.35}, "work_function_eV": {"clean": 5.18, "with_it": 4.43}, "d_band_centre_of_the_bonded_atoms_when_clean_eV": -1.7, "largest_move_of_a_slab_atom_Å": 0.15, "wavenumbers_cm-1": "147i 29 52 62 88 100 119 126 133 154 163 171 208 227 234 243 256 276 331 349 382 418 563 589 614 645 697 751 758 839 854 900 908 938 952 970 973 1030 1039 1053 1055 1074 1120 1126 1160 1180 1251 1253 1255 1279 1300 1345 1370 1380 1396 1415 1417 1420 1426 1442 1448 1451 1466 2852 2858 2882 2885 2896 2930 2936 2969 2980 2999 3013 3028 3036 3044 3085", "structure_Å": "Al1 0.00 0.00 1.76; C2 -1.17 -2.90 3.58; H3 -1.65 -2.44 2.70; H4 -1.97 -3.38 4.17; H5 -0.74 -2.09 4.19; C6 -0.13 -3.93 3.18; H7 -0.59 -4.77 2.63; H8 0.29 -4.39 4.10; C9 1.08 -3.44 2.42; C10 2.09 -4.36 1.96; H11 2.10 -5.37 2.39; C12 3.39 -3.60 1.89; H13 4.30 -4.03 2.32; C14 3.05 -2.20 2.09; H15 3.77 -1.49 2.49; C16 1.61 -2.11 2.44; H17 1.28 -1.40 3.21; C18 0.69 1.29 4.20; H19 1.66 1.28 3.68; H20 0.43 2.35 4.40; H21 0.82 0.80 5.18; N22 -0.33 0.63 3.40; C23 -1.65 0.68 4.01; H24 -1.98 1.72 4.18; H25 -2.39 0.19 3.35; H26 -1.67 0.15 4.98; Al(s) -1.27 1.77 -0.09; Al(s) 1.20 -1.75 0.06; Ir(s) -1.25 -0.87 -0.18; Ir(s) 1.23 0.87 -0.19; Ir(s) 1.24 -4.35 -0.12; Ir(s) 3.63 -2.64 -0.09"}}, "notes": ["Whatever has over nine atoms other than H is in a wider cell than the rest. Each energy is taken against its own cell's clean slab."], "doubts": ["Some of these results are doubtful; see the notes after them."], "notes_on_the_results": {"doubts": ["Al(N(CH3)2)(EtCp)* has a ring that lies on the slab, and holds its Al by only one carbon, so it's well on the way to splitting."]}, "run_times": ["a search for a fragment's poses with the learned potential PET-MAD (138 atoms): 1,161 s on 16 vCPUs (AMD EPYC).", "a search for a step's saddles with the learned potential PET-MAD (138 atoms): 2,068 s on 16 vCPUs (AMD EPYC).", "rev-vdW-DF2 search for a saddle and its ends in our DFT code, with the learned potential PET-MAD choosing the steps, 2 runs (138 atoms): 683 to 2,387 s each on 16 vCPUs (AMD EPYC).", "rev-vdW-DF2 relaxation of a slab in our DFT code (112 atoms): 81 s on 16 vCPUs (AMD EPYC).", "rev-vdW-DF2 single point on a slab in our DFT code, with a search for lower electronic states, 3 runs (112 to 138 atoms): 57 to 543 s each on 16 vCPUs (AMD EPYC).", "r²SCAN+rVV10 single point on a slab in our DFT code, with a search for lower electronic states, 2 runs (112 to 138 atoms): 245 to 282 s each on 16 vCPUs (AMD EPYC, Intel Xeon).", "optB88-vdW single point on a slab in our DFT code, with a search for lower electronic states, 2 runs (112 to 138 atoms): 75 to 117 s each on 16 vCPUs (AMD EPYC, Intel Xeon).", "RPBE single point on a slab in our DFT code, with a search for lower electronic states, 2 runs (112 to 138 atoms): 50 to 237 s each on 16 vCPUs (AMD EPYC, Intel Xeon).", "searches for saddles and their ends with a learned potential, and not DFT (138 atoms): 28 s on one shared H100.", "rev-vdW-DF2 force constants of an adsorbate by finite differences in our DFT code, 5 runs (138 atoms): 802 to 2,341 s each on 16 vCPUs (AMD EPYC, Intel Xeon)."]}